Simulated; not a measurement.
{"formula": "Cr3Ga", "space_group": "Pm-3n", "property": "relaxed structure and ground state", "method": {"name": "optB88-vdW", "program": "VASP 6.6.1", "in_general": "The crystal is relaxed with density functional theory in VASP, a plane-wave PAW code, using optB88-vdW, a nonlocal van der Waals functional, with spin. DFT starts from a learned potential's guess (PET-MAD or PET-OMat) where that lies near the starting structure, and from the starting structure too where the guess goes far. A few collinear magnetic orders are tried wherever a moment survives, and the relaxation keeps the starting symmetry unless such an order lowers it. All this is at 0 K, for perfectly ordered crystals, without zero-point energy, spin–orbit coupling or a Hubbard U. VASP gives the energies, forces and stresses, and our own optimiser moves the atoms and the cell, with the stress corrected for the finite cutoff."}, "values": {"volume_Å3_per_atom": 12.02, "density_g_per_cm3": 7.8, "formation_energy_eV_per_atom": -0.014, "band_gap_eV": 0.0, "magnetic_order": "none"}, "structure": {"cell": {"a": 4.581}, "sites": [["Cr", "6c", 0.25, 0, 0.5], ["Ga", "2a", 0, 0, 0]], "relaxed_in": "optB88-vdW", "starting_structure": "a measured one from the Crystallography Open Database", "before_relaxation": {"space_group": "Pm-3n", "cell": {"a": 4.652}, "sites": [["Cr", "6c", 0.25, 0, 0.5], ["Ga", "2a", 0, 0, 0]]}}, "measured": ["Measured at an unlisted temperature: a = 4.652 Å (Girgis, Journal of the Less-Common Metals 65, 1, 1979; COD 1524415). The relaxed volume is 4.5% smaller."], "notes_on_the_results": {"notes": ["Relaxed Cr₃Ga: space group Pm-3n, 8 atoms in the primitive cell, 12.02 Å³ per atom, 7.80 g/cm³", "Neighbours: Cr has 10 Cr (2 at 2.29 and 8 at 2.81 Å) and 4 Ga at 2.56 Å. Ga has 12 Cr at 2.56 Å [icosahedron]. The shortest Ga–Ga distance is 3.97 Å.", "Formation energy: −0.014 eV per atom, from antiferromagnetic bcc Cr (space group Im-3m) and α-Ga (space group Cmce).", "Magnetism: no moments. No lower state came from starting with parallel or opposed spins.", "Band gap (optB88-vdW): none, so it is a metal. The density of states at the Fermi level, averaged over about 0.1 eV, is 0.72 per eV per atom."]}, "run_times": {"this_calculation": ["VASP, optB88-vdW single point, 10 runs (8 atoms): from 38 s (256 k-points, light settings) to 2.5 min (256 k-points, spin-polarised, light settings) on 16 vCPUs (AMD EPYC), summing to 14 min.", "VASP, optB88-vdW single point, 7 runs (16 atoms, 128 k-points, spin-polarised, light settings): 3.0 to 7.0 min each on 32 vCPUs, summing to 32 min.", "The learned potential PET-OMat, finite-difference Hessian to precondition DFT's relaxation, 3 runs: from 7 s (8 atoms) to 8 s (16 atoms) on 4 vCPUs (Intel Xeon), summing to 23 s.", "VASP, optB88-vdW relaxation (8 atoms, 256 k-points, 2 steps): 2.0 min on 16 vCPUs (Intel Xeon).", "VASP, optB88-vdW relaxation, 2 runs (16 atoms, 175 k-points, spin-polarised): 30 min (7 steps) and 39 min (6 steps) on 32 vCPUs.", "VASP, optB88-vdW single point with band energies (8 atoms, 500 k-points, bands at 55 k-points): 81 s on 16 vCPUs (AMD EPYC).", "Together these used 58 vCPU-hours."]}}